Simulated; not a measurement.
{"formula": "Ba2VSi2O8", "space_group": "P4bm", "property": "vacancy", "of": {"defect": "O vacancy", "site": ["O", "2a", 0, 0, 0.7722], "charge": 0}, "method": {"name": "r²SCAN+U (U = 1 eV on V) supercell, relaxed in a fixed cell", "program": "dft", "known_error": ""}, "notes": ["It is in an antiferromagnetic supercell of 78 atoms that repeats every 10.0 Å.", "With a U, the energy of elemental O has a shift that is fitted to measured formation enthalpies.", "In the compound the chemical potential of O is at most its element's, and wherever it is lower, the vacancy costs less by as much.", "Only the neutral defect was calculated, though in a crystal with a gap a charged one may cost less.", "An element's sites are numbered in the order in which the structure lists them.", "The remaining notes are on the crystal's structure and ground state.", "r²SCAN+U can choose the wrong magnetic order, or give one to a crystal that really has none.", "A U can give moments to a compound with one d electron that really has none, as it does the metal SrVO₃, and VO₂, whose ions really pair."], "caution": "The crystal's structure or ground state is in some doubt; see the notes after the results.", "structure": {"cell": {"a": 8.506, "c": 5.229}, "sites": [["Ba", "4c", 0.1717, 0.6717, 0], ["V", "2a", 0, 0, 0.461], ["Si", "4c", 0.3704, 0.8704, 0.4778], ["O", "2a", 0, 0, 0.7722], ["O", "2b", 0.5, 0, 0.3656], ["O", "4c", 0.3714, 0.8714, 0.7826], ["O", "8d", 0.0775, 0.2055, 0.3456]], "relaxed_in": "r²SCAN+U (U = 1 eV on V)", "starting_structure": "a measured one from the Crystallography Open Database"}, "values": {"formation_energy_with_its_atom_put_in_its_element_eV": 4.36, "element_as": "O₂'s fitted energy", "change_of_net_moment_muB": 2.0}, "ground_state": {"method": "r²SCAN+U", "program": "dft", "energy_above_hull_meV_per_atom": 0, "magnetic_order": "antiferromagnetic", "kind_of_order_is_decided_in_this_method": false}, "notes_on_the_results": {"notes": ["Of the sites that DFT relaxed, the cheapest is O1.", "Relaxing moves the nearest atom, V, by 1.29 Å outwards. The distances that shorten by 0.4 Å or more, to under 3.6 Å, are 1 O–V from 3.60 to 1.87 Å, 4 Ba–V from 3.97 to 3.48 Å, 3 O–O from 3.53 to 2.99 Å, 1 O–O from 3.53 to 3.07 Å, 3 O–O from 4.00 to 3.45 Å and 2 O–O from 4.00 to 3.56 Å.", "The crystal's gap in r²SCAN+U is 2.42 eV, and the vacancy leaves 2.0 electrons in it, about 0.4 eV above the valence band. Its empty levels lie down to about 0.3 eV under the conduction band, and further filled levels lie up to about 0.3 eV above the valence band.", "Taken as a simple anion's, the vacancy frees two electrons. A U can hold them on single atoms, so relaxations were started with them on chosen atoms, and with none chosen. In the lowest, they go mainly to 1 V at 1.6 Å and 1 V at 6.9 Å from the empty site. The moment within those atoms' spheres is 1.5 μB, against 0.7 in the crystal. Of the three starts, two ended in that state. The start on 1 V at 1.6 Å and 1 V at 3.6 Å ended with them on 1 V at 1.6 Å, 0.27 eV higher. Other placements may be lower.", "One Ba lies 7.1 Å away, about as far as the supercell reaches, yet its bond to one O, which is 4.9 Å from the defect, goes from 3.25 to 3.43 Å. So the distortion may be that of the defect and its copies together, and a lone one's may differ. A learned potential (PET-OMat) gave DFT its first guess, and found no other low minimum by pushing the atoms around this vacancy. Further sites were relaxed only with that potential, which puts O4, O3 and O2 higher, though it can misrank them.", "The remaining notes are on the crystal's structure and ground state.", "The magnetic order is undecided, since the lowest states are too close to rank with confidence.", "The gap depends on the order: in r²SCAN+U and on the same k-points, another state, with a net moment of 1.0 μB per formula unit, has a gap that is 0.10 eV narrower."]}, "run_times": {"this_property": ["The learned potential PET-OMat, relaxations of a supercell with a vacancy (77 atoms, 4 defect positions): 3.6 min on 16 vCPUs (AMD EPYC).", "r²SCAN+U relaxation in a fixed cell, 4 runs (9 k-points, spin-polarised): from 90 s (78 atoms, 6 steps) to 4.7 min (77 atoms, 15 steps) on 16 vCPUs (AMD EPYC), summing to 15 min.", "r²SCAN+U single point (26 atoms, 27 k-points, spin-polarised): 47 s on 4 vCPUs (AMD EPYC).", "r²SCAN+U single point, 3 runs (spin-polarised): from 16 s (26 atoms, 48 k-points) to 63 s (77 atoms, 16 k-points) on 16 vCPUs (AMD EPYC), summing to 2.3 min.", "Together these used 5.5 vCPU-hours.", "Its runs, timed or not, include those on the perfect crystal, but not any shared ones behind its element's energy."]}}